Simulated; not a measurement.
{"material": "amorphous Hf₅₁Nb₃₁Y₁₈ oxide", "family": "amorphous high-κ oxides", "design": {"base": "Hf", "second": "Nb", "second_percent": 31, "third": "Y", "third_percent": 18, "fourth": null, "fourth_percent": 0, "nitrogen": 0}, "nominal_atomic_percent": {"Hf": 16.64, "Nb": 10.11, "O": 67.37, "Y": 5.87}, "method": "One cell of this glass, which learned potentials quenched from the melt and DFT then relaxed. One cell's values scatter about the glass's. Springs kept the hot anions from pairing. So fast a quench leaves more disorder than a real glass has, and the composition may really crystallise or unmix. VASP then calculated the cells in r²SCAN+rVV10 at one k-point, without spin. A cell counts as relaxed if no force is over 0.15 eV/Å. A learned potential proposes how the ions follow a strain or a field, and directions in which it slides are pinned. That can leave one cell's modulus a fifth too high. The moduli are Voigt's averages, an upper bound. Neighbours are counted within 1.32 times the cation's usual distance to its three nearest anions, and their means are over the cations. The mean bond length averages each kind of bond's median. The formation energy is from the elements' crystals and molecules, whose runs had their own cutoff and k-meshes, with no correction. The electrons' responses are plain r²SCAN's. The spectrum is of independent electrons on a finer mesh, with the empty bands raised by HSE06's shift. Tauc's line is fitted where α is 30,000 to 200,000 per cm, and no gap is given where it ends well below the cells' lowest transitions. The index is at 633 nm, from ε∞ in a finite field, with that spectrum's dispersion.", "check_against_measurements": {"summary": "Against measurements on dense films and bulk glasses of oxides and oxynitrides, this method's mean error, and its root-mean-square error in a change, were: density 1% low and 5% (45 cases); Young's modulus 18% low and 21% (29 cases); index 1% high and 3% (34 cases); dielectric constant κ 3% low and 37% (76 cases); Tauc gap 13% low and 23% (31 cases, and 1 with no value). Over amorphous materials of all sorts, they were 1% high and 2% for 50 bond lengths, and 1% high and 13% for 53 coordination numbers. No formation energy or thermal conductivity was compared.", "properties": {"density": {"bar": "met", "least_change_taken_as_resolved": "12%"}, "Young's modulus": {"bar": "missed, with an error in a change of 21% (23% among films), against a bar of 11% and 64% for predicting no change", "least_change_taken_as_resolved": "26%"}, "refractive index": {"bar": "missed, with an error in a change of 4.1% among films, against a bar of 3.5% and 19% for predicting no change", "least_change_taken_as_resolved": "7%"}, "dielectric constant κ": {"bar": "missed, with an error in a change of 37% (45% among films), against a bar of 15% and 90% for predicting no change", "least_change_taken_as_resolved": "57%"}, "Tauc gap": {"bar": "missed, with an error in a change of 23%, against a bar of 9% and 39% for predicting no change", "least_change_taken_as_resolved": "26%"}, "mean bond length": {"bar": "missed, with an error in a change of 2.7% among films, against a bar of 2% and 22% for predicting no change", "least_change_taken_as_resolved": "4%"}, "mean coordination number": {"bar": "missed, with an error in a change of 13% (15% among films), against a bar of 10% and 69% for predicting no change", "least_change_taken_as_resolved": "17%"}}}, "atoms_in_the_cell": {"Hf": 17, "Nb": 10, "O": 68, "Y": 6}, "density_g_per_cm3": 7.226, "youngs_modulus_gpa": 114.894, "mean_coordination": 6.424, "mean_bond_length_angstrom": 2.131, "formation_energy_ev_per_atom": -3.481, "static_dielectric_constant": 21.887, "refractive_index": 2.134, "tauc_gap_ev": 4.451, "bulk_modulus_gpa": 102.75, "shear_modulus_gpa": 43.731, "electronic_dielectric_constant": 4.385, "hse06_gap_between_levels_at_gamma_ev": 4.278, "failures": [], "structure_from_the_learned_potential": {"cubic_cell_side_angstrom": 10.902, "positions_angstrom": {"Hf": [[2.613, 5.915, 6.609], [7.182, 4.681, 0.365], [7.316, 3.419, 5.491], [5.717, 1.198, 7.346], [6.011, 9.343, 4.779], [8.531, 0.423, 4.81], [10.632, 9.506, 2.703], [3.606, 3.58, 4.554], [5.135, 4.555, 8.5], [5.869, 1.895, 2.557], [3.845, 4.248, 0.537], [4.765, 8.312, 7.573], [3.396, 7.001, 2.649], [10.032, 10.261, 10.39], [6.052, 6.217, 4.093], [1.407, 8.823, 5.411], [0.6, 0.34, 7.452]], "Nb": [[6.836, 1.054, 10.352], [3.762, 0.994, 9.912], [0.692, 5.784, 0.404], [3.119, 0.496, 4.784], [9.382, 2.262, 1.955], [8.971, 2.522, 8.536], [2.24, 9.03, 10.504], [7.391, 7.808, 1.722], [0.43, 6.072, 4.145], [8.011, 7.047, 9.134]], "O": [[0.829, 2.344, 7.072], [9.846, 5.231, 4.719], [10.226, 3.5, 9.286], [7.432, 1.08, 8.4], [7.454, 7.802, 3.741], [3.379, 4.312, 9.424], [0.054, 9.261, 6.819], [10.228, 6.024, 10.157], [1.394, 5.52, 8.045], [8.059, 10.676, 10.604], [1.657, 4.749, 4.807], [5.312, 0.015, 9.203], [6.408, 10.888, 3.433], [5.684, 3.334, 4.105], [7.564, 1.594, 1.489], [10.37, 1.242, 0.712], [6.264, 8.941, 0.919], [3.92, 1.1, 2.895], [5.363, 5.229, 10.474], [6.129, 3.345, 7.101], [5.034, 2.377, 9.103], [9.518, 0.166, 3.057], [10.017, 0.83, 8.822], [6.707, 5.842, 2.189], [5.332, 0.837, 0.689], [2.048, 2.084, 4.377], [1.512, 7.284, 10.278], [3.535, 8.873, 9.199], [2.915, 10.756, 0.357], [0.501, 9.546, 0.855], [0.209, 6.116, 2.213], [5.726, 7.597, 5.751], [10.425, 8.074, 4.156], [7.686, 2.843, 10.07], [5.696, 3.476, 1.262], [4.256, 1.626, 5.713], [0.874, 9.808, 9.24], [1.986, 7.468, 3.867], [0.031, 2.815, 2.93], [8.904, 3.925, 1.301], [1.343, 10.212, 3.79], [4.119, 5.637, 4.141], [7.846, 6.677, 0.193], [10.177, 0.778, 5.823], [9.029, 8.674, 1.661], [7.023, 1.335, 5.803], [6.551, 7.98, 8.574], [1.221, 4.04, 0.228], [8.959, 3.217, 6.774], [9.093, 6.831, 7.585], [2.946, 8.008, 6.541], [3.991, 9.81, 4.236], [2.369, 1.091, 8.706], [9.371, 8.522, 9.572], [5.136, 7.927, 3.057], [8.522, 2.464, 4.01], [7.95, 9.548, 5.516], [4.397, 6.288, 7.753], [2.197, 10.625, 6.263], [3.064, 8.488, 1.318], [7.335, 5.235, 9.06], [7.335, 5.431, 5.349], [5.33, 10.092, 6.612], [3.187, 3.659, 2.518], [3.571, 4.149, 6.519], [2.853, 5.893, 1.129], [0.713, 6.882, 5.997], [3.121, 2.365, 0.17]], "Y": [[0.171, 7.479, 8.347], [10.801, 2.931, 5.196], [1.507, 3.428, 8.849], [4.561, 9.989, 1.917], [1.88, 2.027, 2.004], [8.753, 7.416, 5.533]]}}, "structure_relaxed_by_dft": {"cubic_cell_side_angstrom": 10.867, "positions_angstrom": {"Hf": [[2.599, 5.901, 6.584], [7.177, 4.68, 0.37], [7.347, 3.443, 5.473], [5.707, 1.219, 7.315], [5.973, 9.298, 4.764], [8.486, 0.428, 4.775], [10.578, 9.463, 2.661], [3.604, 3.578, 4.538], [5.093, 4.546, 8.455], [5.859, 1.912, 2.569], [3.847, 4.233, 0.535], [4.716, 8.306, 7.565], [3.414, 6.988, 2.662], [9.999, 10.241, 10.303], [6.067, 6.179, 4.125], [1.376, 8.791, 5.365], [0.577, 0.323, 7.414]], "Nb": [[6.837, 1.036, 10.352], [3.745, 0.949, 9.871], [0.721, 5.762, 0.419], [3.124, 0.49, 4.775], [9.363, 2.236, 1.947], [8.906, 2.558, 8.5], [2.207, 9.007, 10.503], [7.282, 7.797, 1.74], [0.406, 6.029, 4.135], [7.985, 7.028, 9.108]], "O": [[0.863, 2.323, 7.049], [9.839, 5.069, 4.637], [10.191, 3.459, 9.299], [7.422, 1.105, 8.395], [7.433, 7.764, 3.794], [3.34, 4.364, 9.409], [10.845, 9.21, 6.751], [10.217, 5.996, 10.138], [1.368, 5.463, 7.999], [8.029, 10.596, 10.566], [1.687, 4.724, 4.797], [5.334, 0.033, 9.176], [6.398, 10.856, 3.437], [5.698, 3.37, 4.107], [7.537, 1.557, 1.471], [10.343, 1.2, 0.688], [6.206, 8.934, 0.85], [3.944, 1.1, 2.91], [5.359, 5.211, 10.431], [6.184, 3.36, 7.098], [4.917, 2.382, 8.975], [9.486, 0.169, 3.03], [9.965, 0.839, 8.77], [6.686, 5.819, 2.199], [5.286, 0.862, 0.678], [2.061, 2.064, 4.355], [1.563, 7.24, 10.224], [3.529, 8.975, 9.202], [2.835, 10.764, 0.416], [0.471, 9.459, 0.813], [0.214, 6.161, 2.208], [5.592, 7.569, 5.723], [10.411, 8.047, 4.122], [7.633, 2.848, 10.057], [5.704, 3.462, 1.257], [4.255, 1.645, 5.699], [0.855, 9.748, 9.165], [2.018, 7.408, 3.907], [0.054, 2.757, 2.905], [8.885, 3.907, 1.311], [1.329, 10.178, 3.74], [4.121, 5.622, 4.111], [7.803, 6.686, 0.202], [10.147, 0.772, 5.779], [8.926, 8.658, 1.71], [7.025, 1.367, 5.791], [6.532, 7.953, 8.496], [1.218, 4.001, 0.288], [8.99, 3.227, 6.728], [9.083, 6.772, 7.577], [2.852, 7.993, 6.593], [3.952, 9.738, 4.2], [2.334, 1.024, 8.686], [9.341, 8.484, 9.533], [5.194, 7.914, 2.995], [8.465, 2.443, 3.947], [7.899, 9.542, 5.536], [4.346, 6.303, 7.76], [2.17, 10.575, 6.225], [3.041, 8.465, 1.332], [7.349, 5.2, 9.04], [7.368, 5.461, 5.393], [5.279, 10.081, 6.581], [3.223, 3.605, 2.501], [3.636, 4.168, 6.514], [2.851, 5.868, 1.163], [0.651, 6.839, 5.964], [3.115, 2.366, 0.109]], "Y": [[0.189, 7.447, 8.319], [10.813, 2.908, 5.178], [1.509, 3.386, 8.856], [4.548, 9.97, 1.903], [1.891, 1.966, 1.956], [8.778, 7.502, 5.575]]}}, "run_times": ["melt and quench on the learned potential PET-MAD-S 1.6 (with VASP's single points, to correct its pressure), 6 runs (98 to 102 atoms): 7,016 to 7,883 s each on 4 vCPUs (AMD EPYC, Intel Xeon).", "r²SCAN+rVV10 relaxation in VASP, 6 runs (98 to 102 atoms): 342 to 1,866 s each on 16 vCPUs (AMD EPYC, Intel Xeon).", "r²SCAN response to a field in VASP, 4 runs (98 to 101 atoms): 1,507 to 2,991 s each on 16 vCPUs (AMD EPYC, Intel Xeon).", "r²SCAN+rVV10 force constants in VASP, 4 runs (98 to 101 atoms): 519 to 1,521 s each on 16 vCPUs (AMD EPYC, Intel Xeon).", "r²SCAN+rVV10 elastic constants in VASP, 6 runs (98 to 102 atoms): 825 to 1,731 s each on 16 vCPUs (AMD EPYC, Intel Xeon).", "HSE06 levels in VASP, 4 runs (98 to 101 atoms): 334 to 445 s each on 16 vCPUs (AMD EPYC).", "r²SCAN optical spectrum in VASP, 4 runs (98 to 101 atoms): 657 to 1,102 s each on 16 vCPUs (AMD EPYC, Intel Xeon)."]}